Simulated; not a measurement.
{"formula": "Tl2(HF2)2F", "space_group": "P-1", "property": "Bader charges", "method": {"name": "r²SCAN, with Bader's analysis of the density", "program": "our DFT code", "known_error": "In our tests on over 100 crystals, our DFT code's and VASP's mean charges of an element differed by 0.01 e in the median, and by about 0.3 e at most, in perchlorates, where our DFT code's match a calculation with all the electrons."}, "notes": ["Sites are numbered by element in the order of the structure's list, and are given only where an element's atoms differ by 0.05 e or more.", "A Bader charge is not an oxidation state: in a salt it's usually smaller, and in an alloy it also counts how the atoms share the space.", "Our own script averages the atoms' charges, and gives any maximum of the density on a bond between two like atoms of a non-metal or metalloid to those atoms.", "The values leave out spin–orbit coupling.", "The remaining notes are on the crystal's structure and ground state.", "The gap of a halide in r²SCAN is typically 25 to 35% too narrow, by our tests."], "values": {"mean_charges_e": {"Tl": 1.16, "H": 0.73, "F": -0.76}, "charges_of_unlike_sites_e": {"Tl1": 0.91, "Tl2": 1.41, "F1": -0.78, "F2": -0.76, "F3": -0.71, "F4": -0.78, "F5": -0.77}, "mean_basin_volumes_Å3": {"Tl": 25.4, "H": 0.9, "F": 16.5}}, "structure": {"cell": {"a": 5.94, "b": 6.793, "c": 7.503, "alpha": 82.69, "beta": 68.26, "gamma": 85.98}, "sites": [["Tl", "2i", 0.1332, 0.5647, 0.2151], ["Tl", "2i", 0.3789, 0.8749, 0.6541], ["H", "1a", 0, 0, 0], ["H", "1b", 0, 0, 0.5], ["H", "1d", 0.5, 0, 0], ["H", "1h", 0.5, 0.5, 0.5], ["F", "2i", 0.0713, 0.8424, 0.5235], ["F", "2i", 0.0808, 0.0777, 0.8479], ["F", "2i", 0.1952, 0.6353, 0.8422], ["F", "2i", 0.3627, 0.3933, 0.4971], ["F", "2i", 0.4831, 0.1258, 0.0918]], "relaxed_in": "r²SCAN", "starting_structure": "a calculated one from the Alexandria database"}, "ground_state": {"method": "r²SCAN", "program": "our DFT code", "energy_above_hull_meV_per_atom": 45, "magnetic_order": "none"}, "notes_on_the_results": {"notes": ["The basins leave out 3% of the cell, where the density is under 0.001 electrons per bohr³."]}, "run_times": {"this_property": ["Our DFT code, r²SCAN single point with Bader charges (18 atoms, 160 k-points): 9 s on 16 vCPUs (AMD EPYC)."]}}